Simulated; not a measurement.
{"material": "amorphous Zr₂Al₂O₇", "defect": "Ge in place of Al", "method": "These results are calculated by density functional theory, in the hybrid HSE06 unless a key names another functional. The film is modelled by 6 periodic cells, with no surface, which were chosen from 8 for a low energy and a wide gap. First the learned potential PET-MAD-S 1.6 quenched them from the melt at about 60 K/ps, with springs to keep hot anions from pairing. r²SCAN then aged each by keeping whichever of over 100 local disturbances lowered it, and r²SCAN+rVV10 relaxed it to zero stress. Plain r²SCAN then relaxed its atoms once more. Each site is a random Al atom of a cell. The film only relaxes about the defect, and isn't melted or annealed with it, so an impurity that was there during growth may be bonded otherwise. Our plane-wave PAW DFT code relaxed each charge at fixed volume and spin, first in r²SCAN (500 eV) from distorted starts and from the neighbouring charges' structures, and then in HSE06 (450 eV) from the best of those, at Γ. Spin–orbit coupling and zero-point motion are left out. Charged cells have Kumagai and Oba's correction, and vertical levels that of Gake et al., both in our own code, with the film's dielectric constants from perturbation theory in r²SCAN, at Γ in one to three of its cells.", "known_error": "In our tests, mostly on vacancies, H and main-group guests in oxides and nitrides, a site's thermodynamic level in HSE06 moved by 0.05 eV in VASP at the same structures (root mean square), by 0.2 in a cell four times as large, and by 0.2 with 60% more starts, which moved a mean of six sites by 0.1. Most hardly moved, and a few by 1 eV or more. Those starts moved HSE06's vertical levels by 0.4 eV, and formation energies in both HSE06 and r²SCAN by 0.2, apart from two sites in Si₃N₄. Where we compared them, HSE06's gaps of such cells lay from about 1.5 eV under measured ones (SiO₂ and AlN) to about 1 over (Nb₂O₅), so whether a level near an edge is in a real film's gap isn't settled.", "check_against_measurements": "In HSE06, eleven vertical levels in amorphous oxides were 0.9 eV from measured absorption, photoemission and detrapping energies (root mean square), which misses our bar of 0.6, though an absorption also has the attraction that these leave out. The error in a change was 1.2 eV, against 2.1 for predicting none. HSE06's thermodynamic levels in two silicate glasses failed against redox potentials in melts: under 80% of pairs were in order, and changes were worse than predicting none. A melt compensates each charge and these cells don't, and the errors follow the defect's charge, by about 1 eV for each unit.", "definitions": "A level is the Fermi level at which two relaxed charges are equal in energy, whatever barrier lies between them. A vertical level keeps the atoms of its first charge, and has no attraction between electron and hole. Each method's edges are its own highest filled and lowest empty levels of the same cell with nothing added. They can be tail states, and they and the film's own traps can lie on the miscoordinated atoms that a fast quench leaves. U is the level at which a charge gains an electron less that at which it loses one. It is given only at sites where every carrier is on or beside the defect, and the spin on the Ge changes in both steps with no bond between anions made or broken, so its mean needn't be the difference of the mean levels. A carrier counts as spread if under about half of it lies in a sphere of 15 atoms' volume. So small a cell can't hold a shallow, hydrogen-like state. A state with no unpaired electron is spin-restricted. Each method has its own state of each charge, which is the lowest that it found, except that one with a spread carrier has to be 0.7 eV lower to count, and one with a carrier trapped elsewhere 0.5 eV. Charges that weren't tried can be lower, as the film itself can trap further carriers. A bond is any contact within 0.45 Å of the covalent radii's sum that no third atom bridges at over 80°. Formation energies have the Fermi level at the method's own valence edge, and exchange atoms with Ge and fcc Al. They leave out what the glass itself gained, where undoing the defect shows a gain. If the Ge held all the change, its formal valence would be the charge plus 3. An atom's spin or share is that in its Voronoi cell.", "charges_tried": ["+1", "0", "−1"], "site": "6 of 6", "place_angstrom": [4.29, 1.49, 4.34], "bonds_of_the_Al_that_was_there_in_r2scan": "O at 1.69, O at 1.75, O at 1.77, O at 1.77 Å", "the_host_cells_atoms_by_number_of_bonds_in_r2scan": {"Al": {"4": 12, "5": 7, "6": 1}, "O": {"2": 2, "3": 62, "4": 5, "5": 1}, "Zr": {"5": 2, "6": 11, "7": 6, "8": 1}}, "structure_before_relaxing_made_from_the_r2scan_host": {"lattice_angstrom": [[11.048, -0.117, -0.36], [-0.117, 11.041, 0.111], [-0.36, 0.111, 11.042]], "positions_angstrom": {"Al1": [9.02, 8.22, 4.74], "Al2": [2.65, 10.62, 2.35], "Al3": [5.67, 11.03, 6.75], "Al4": [3.94, 6.44, 6.28], "Al5": [9.62, 8.71, 8.34], "Al6": [8.91, 4.61, 0.63], "Al7": [7.13, 10.67, 3.68], "Al8": [0.46, 10.47, 6.82], "Al9": [2.37, 8.99, 0.42], "Al10": [9.7, 0.18, 9.19], "Al11": [9.42, 9.19, 0.56], "Al12": [5.94, 4.72, 7.82], "Al13": [8.61, 5.56, 3.72], "Al14": [2.95, 0.6, 6.79], "Al15": [5.96, 3.73, -0.02], "Al16": [3.17, 3.67, 6.39], "Al17": [1.43, 1.29, 10.84], "Al18": [8.94, 4.15, 6.28], "Al19": [6.25, 3.6, 3.49], "O20": [9.26, 1.82, 7.86], "O21": [4.35, 4.64, -0.03], "O22": [7.74, 8.59, 0.64], "O23": [0.22, 1.42, 3.34], "O24": [2.82, 5.28, 5.41], "O25": [0.23, 1.05, 9.61], "O26": [1.49, 5.88, 9.6], "O27": [1.78, 10.68, 0.77], "O28": [10.72, 8.59, 4.51], "O29": [8.55, 9.6, 3.78], "O30": [1.68, 7.55, 1.0], "O31": [3.62, 2.22, 7.44], "O32": [5.72, 3.59, 1.79], "O33": [7.41, 3.96, 7.15], "O34": [0.45, 3.9, 3.93], "O35": [10.13, 4.37, 7.55], "O36": [9.65, 5.37, 5.15], "O37": [1.59, 2.4, 1.07], "O38": [5.91, 9.32, 3.54], "O39": [2.02, 10.0, 6.14], "O40": [4.87, 10.57, 10.47], "O41": [3.09, 2.7, 4.82], "O42": [5.23, 8.0, 10.44], "O43": [5.68, 3.58, 9.15], "O44": [5.26, 7.21, 1.98], "O45": [4.41, 4.82, 7.06], "O46": [6.75, -0.06, 1.81], "O47": [1.39, 3.78, 6.79], "O48": [5.86, 2.08, 4.12], "O49": [8.96, 2.95, 1.48], "O50": [6.36, 1.15, 7.88], "O51": [6.65, 2.02, -0.24], "O52": [7.15, 5.06, 0.29], "O53": [8.7, 8.13, 6.46], "O54": [7.9, 3.97, 3.88], "O55": [1.0, 6.65, 3.8], "O56": [8.74, 3.92, 9.99], "O57": [5.43, 5.19, 3.74], "O58": [5.74, 6.82, 6.0], "O59": [4.36, 0.34, 5.65], "O60": [9.51, 10.76, 1.37], "O61": [3.49, 7.51, 7.73], "O62": [1.48, 9.86, 3.4], "O63": [1.16, 7.09, 6.46], "O64": [2.97, 2.02, 10.27], "O65": [9.52, 2.61, 5.52], "O66": [2.39, 8.85, 9.79], "O67": [6.97, 10.97, 5.52], "O68": [7.81, 7.06, 4.05], "O69": [10.34, 8.38, 1.8], "O70": [2.74, 4.47, 2.14], "O71": [0.64, 3.54, 9.71], "O72": [1.23, 1.02, 7.15], "O73": [7.97, 8.18, 8.98], "O74": [3.69, 7.66, 4.8], "O75": [0.21, 9.27, 8.04], "O76": [6.46, 6.23, 8.55], "O77": [0.48, 5.0, 0.7], "O78": [8.52, 1.05, 3.35], "O79": [5.72, 9.39, 7.47], "O80": [10.39, -0.08, 5.23], "O81": [10.4, 7.07, 8.55], "O82": [3.71, 9.41, 1.6], "O83": [3.69, 10.89, 8.27], "O84": [8.41, 0.96, 10.11], "O85": [9.07, 6.34, 10.84], "O86": [3.33, 1.05, 2.92], "O87": [9.8, 9.58, 10.03], "O88": [9.45, 5.4, 2.22], "O89": [9.04, 10.43, 7.76], "Zr90": [1.86, 2.72, 3.06], "Zr91": [5.63, 7.43, 3.99], "Zr92": [5.73, 9.27, 1.1], "Zr93": [1.75, 8.39, 4.85], "Zr94": [8.14, 1.14, 1.0], "Zr95": [4.26, 9.05, 9.01], "Zr96": [6.95, 7.81, 7.28], "Zr97": [9.71, 2.69, 3.41], "Zr98": [2.29, 4.18, 0.01], "Zr99": [0.23, 2.64, 8.04], "Zr100": [0.19, 6.7, 1.95], "Zr101": [4.57, 1.44, 9.24], "Zr102": [10.38, 5.26, 9.42], "Zr103": [4.54, 5.3, 1.92], "Zr104": [7.62, 2.53, 8.98], "Zr105": [0.82, 5.32, 5.46], "Zr106": [10.43, 10.3, 3.2], "Zr107": [8.82, 0.69, 6.12], "Zr108": [1.4, 7.54, 8.45], "Zr109": [7.1, 7.05, 10.41], "Ge110": [4.29, 1.49, 4.34]}}, "gap_in_hse06_ev": 5.43, "gap_in_r2scan_ev": 4.22, "levels": [{"charges": "+1/0", "above_valence_edge_in_hse06_ev": 4.33, "below_conduction_edge_in_hse06_ev": 1.1, "above_valence_edge_in_r2scan_ev": 3.39}, {"charges": "0/−1", "above_valence_edge_in_hse06_ev": 2.75, "below_conduction_edge_in_hse06_ev": 2.68, "above_valence_edge_in_r2scan_ev": 1.93}, {"charges": "+1/−1", "above_valence_edge_in_hse06_ev": 3.54, "below_conduction_edge_in_hse06_ev": 1.89, "above_valence_edge_in_r2scan_ev": 2.66}], "vertical_levels": [{"from_charge": "0", "to_charge": "+1", "above_valence_edge_in_hse06_ev": 1.93, "below_conduction_edge_in_hse06_ev": 3.5}, {"from_charge": "0", "to_charge": "−1", "above_valence_edge_in_hse06_ev": 5.2, "below_conduction_edge_in_hse06_ev": 0.24}, {"from_charge": "−1", "to_charge": "0", "above_valence_edge_in_hse06_ev": 1.01, "below_conduction_edge_in_hse06_ev": 4.42}], "u_by_charge_in_hse06_ev": {"0": -1.58}, "states_in_hse06": [{"charge": "+1", "unpaired_electrons": 0, "lowest_of_the_charges_tried_at_fermi_levels": "below 3.54 eV", "formation_energy_in_r2scan_ev": 1.96, "correction_included_in_hse06_ev": 0.21, "bonds_of_the_added_Ge": "O at 1.69, O at 1.74, O at 1.76, O at 1.77 Å", "unpaired_electrons_tried_in_either_method": [0], "starts": {"HSE06": 1, "r²SCAN": 8}, "largest_force_ev_per_angstrom": 0.018, "relaxed_positions_of_atoms_that_moved_over_0.15_angstrom": {"O64": [3.01, 1.83, 10.19], "O83": [3.92, 10.87, 8.1]}}, {"charge": "0", "unpaired_electrons": 1, "carriers": "on or beside the defect", "formation_energy_in_r2scan_ev": 5.35, "bonds_of_the_added_Ge": "O at 1.77, O at 1.82, O at 1.88, O at 1.96 Å", "atoms_with_most_spin": [{"atom": "Ge110", "spin": 0.45}, {"atom": "O48", "spin": 0.17, "from_the_added_atom_angstrom": 1.8, "bonds": "Al at 1.70, Ge at 1.77 Å"}, {"atom": "O86", "spin": 0.14, "from_the_added_atom_angstrom": 2.0, "bonds": "Al at 1.72, Ge at 1.96, Zr at 2.13 Å"}], "other_minima": [{"uncorrected_energy_over_this_in_hse06_ev": 0.28, "unpaired_electrons": 1}], "unpaired_electrons_tried_in_either_method": [1], "starts": {"HSE06": 2, "r²SCAN": 13}, "largest_force_ev_per_angstrom": 0.036, "relaxed_positions_of_atoms_that_moved_over_0.15_angstrom": {"Al19": [6.26, 3.76, 3.6], "O48": [5.73, 2.63, 4.76], "O78": [8.4, 1.12, 3.31], "O86": [3.21, 1.09, 2.81], "Ge110": [4.5, 1.46, 4.25]}}, {"charge": "−1", "unpaired_electrons": 0, "carriers": "on or beside the defect", "lowest_of_the_charges_tried_at_fermi_levels": "above 3.54 eV", "formation_energy_in_r2scan_ev": 7.28, "correction_included_in_hse06_ev": 0.02, "bonds_of_the_added_Ge": "O at 1.78, O at 1.83, O at 1.93, Al at 2.57 Å", "unpaired_electrons_tried_in_either_method": [0, 2], "starts": {"HSE06": 1, "r²SCAN": 31}, "largest_force_ev_per_angstrom": 0.044, "relaxed_positions_of_atoms_that_moved_over_0.15_angstrom": {"Al14": [2.95, 0.89, 6.42], "Al19": [6.17, 3.76, 3.57], "O24": [2.84, 5.17, 5.29], "O38": [5.96, 9.27, 3.4], "O39": [1.99, 10.1, 6.0], "O40": [4.75, 10.58, 10.38], "O41": [2.59, 2.31, 5.13], "O46": [6.84, -0.17, 1.6], "O47": [1.39, 3.9, 6.9], "O48": [5.21, 2.73, 4.51], "O57": [5.45, 5.37, 3.69], "O59": [4.46, 0.36, 5.52], "O78": [8.4, 1.13, 3.25], "O83": [3.84, 10.95, 7.99], "Zr90": [1.91, 2.63, 3.25], "Ge110": [5.04, 1.06, 3.93]}}]}